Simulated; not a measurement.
{"formula": "HgCdSe2", "space_group": "P3m1", "property": "lattice thermal conductivity", "of": {"temperature_K": 300}, "method": {"name": "the phonons' Boltzmann equation with three-phonon, four-phonon and isotope scattering but none by electrons, and wave-like tunnelling between branches, on forces from r²SCAN+rVV10", "program": "The DFT code, phono3py 4.13 and FourPhonon 1.3, with our own scripts for the force constants", "known_error": "In our test of r²SCAN near 300 K on 7 crystals with such strongly damped phonons, it was typically a factor of 1.4 from the measured value, and mostly too low. None of those was a metal or a magnet, or held hydrogen."}, "notes": ["Hg and Cd are ordered here on sites with like surroundings, over which a real sample may mix them at random. The conductivity is the ordered model's. Scattering by disorder is left out, so the disordered alloy's may be several times lower, above all where it mixes unlike masses.", "The conductivity is a mean over directions, for the perfect lattice as it is at 0 K, whether or not that survives to this temperature.", "The force constants were fitted to the forces in 150 randomly displaced supercells, without the long-range forces of Born charges, which need a gap.", "The strongest bonds set the cubic forces' share, which says little of a loosely held atom.", "The carriers' medians are weighted by the heat that each mode carries, and that of the free path needn't be the product of the other two. These medians follow whichever modes still carry the heat, so more scattering can raise them.", "Branches are counted from the lowest at each wavevector.", "The phonons' mesh has 3,971 wavevectors, and a listed mode's share of the heat is that of all its equivalent wavevectors together. The modes nearest Γ also stand for the longer waves that the mesh misses, so their shares, and those of the lowest frequencies, depend on the mesh. The four-phonon rates are sampled at random, so the lifetime and share of a mode that is scattered mostly that way can be far off.", "Tunnelling between branches is in the conductivity, and is left out of the shares of the heat and of the medians.", "The grains' walls are taken to scatter every phonon. The values by axis within one grain have the bulk crystal's tunnelling.", "An element's sites are numbered in the order in which the structure lists them.", "The heat capacity and the diffusivity too are the vibrations' alone.", "The supercells' electrons are smeared by 0.2 eV, which weakens any anomaly that comes from the Fermi surface.", "Wavevectors q are in the reciprocal axes of the conventional cell.", "The values leave out spin–orbit coupling."], "caution": "Some of these results are doubtful; see the notes after them.", "values": {"conductivity_W_per_m_K": 0.85, "conductivity_by_axis_W_per_m_K": {"a": 0.95, "b": 0.95, "c": 0.66}, "isotopically_pure_conductivity_W_per_m_K": 0.86, "conductivity_in_100_nm_grains_W_per_m_K": 0.71, "conductivity_by_axis_within_one_100_nm_grain_W_per_m_K": {"a": 0.8, "b": 0.8, "c": 0.53}, "frequency_below_which_heat_is_carried_in_100_nm_grains_cm-1": {"50%": 42, "90%": 99}, "percent_of_heat_by_the_lowest_three_branches_in_100_nm_grains": 38, "lattice_thermal_diffusivity_mm2_per_s": 0.61, "isochoric_heat_capacity_MJ_per_m3_K": 1.4, "heat_carriers": {"median_free_path_nm": 5.8, "median_speed_km_per_s": 1.2, "median_lifetime_ps": 4.6, "percent_of_heat_capacity_that_carries_half_the_heat": 3.3}, "frequency_below_which_heat_is_carried_cm-1": {"50%": 36, "90%": 95}, "percent_of_heat_by_frequency_cm-1": {"0 to 20": 32, "20 to 40": 24, "40 to 60": 17, "60 to 80": 10, "80 to 100": 10, "100 to 120": 5, "over 120": 3}, "percent_of_heat_by_branch": {"1": 15, "2": 16, "3": 16, "4": 15, "5": 28, "6": 7, "7 to 12": 3}, "modes_that_carry_the_most_heat": [{"branch": 1, "at": "q = (1/19, 0, 0)", "equivalent_wavevectors": 6, "frequency_cm-1": 6, "speed_km_per_s": 1.2, "lifetime_ps": 200, "percent_of_heat": 3.8}, {"branch": 3, "at": "q = (1/19, 0, 0)", "equivalent_wavevectors": 6, "frequency_cm-1": 15, "speed_km_per_s": 3.0, "lifetime_ps": 23, "percent_of_heat": 2.7}, {"branch": 2, "at": "q = (1/19, 0, 0)", "equivalent_wavevectors": 6, "frequency_cm-1": 6, "speed_km_per_s": 1.2, "lifetime_ps": 130, "percent_of_heat": 2.6}, {"branch": 2, "at": "q = (0, 1/19, 1/11)", "equivalent_wavevectors": 6, "frequency_cm-1": 9, "speed_km_per_s": 1.4, "lifetime_ps": 72, "percent_of_heat": 1.6}, {"branch": 1, "at": "q = (0, 1/19, 1/11)", "equivalent_wavevectors": 6, "frequency_cm-1": 8, "speed_km_per_s": 1.2, "lifetime_ps": 98, "percent_of_heat": 1.6}, {"branch": 2, "at": "q = (1/19, 0, 1/11)", "equivalent_wavevectors": 6, "frequency_cm-1": 10, "speed_km_per_s": 1.4, "lifetime_ps": 60, "percent_of_heat": 1.4}, {"branch": 2, "at": "q = (0, 0, 1/11)", "equivalent_wavevectors": 2, "frequency_cm-1": 5, "speed_km_per_s": 1.2, "lifetime_ps": 200, "percent_of_heat": 1.2}, {"branch": 1, "at": "q = (0, 0, 1/11)", "equivalent_wavevectors": 2, "frequency_cm-1": 5, "speed_km_per_s": 1.2, "lifetime_ps": 200, "percent_of_heat": 1.2}], "heat_capacity_weighted_anharmonic_linewidth_percent_of_frequency": 7.1, "that_linewidth_without_four_phonon_scattering_percent": 3.0, "cubic_forces_at_classical_thermal_displacements_percent_of_harmonic": 27, "four_phonon_percent_of_heat_carrying_phonons_scattering": 48, "tunnelling_percent_of_conductivity": 9}, "structure": {"cell": {"a": 4.332, "c": 7.069}, "sites": [["Hg", "1a", 0, 0, 0], ["Cd", "1b", "1/3", "2/3", 0.4972], ["Se", "1a", 0, 0, 0.3769], ["Se", "1b", "1/3", "2/3", 0.8725]], "relaxed_in": "r²SCAN+rVV10", "starting_structure": "a calculated one from the Open Quantum Materials Database"}, "ground_state": {"method": "r²SCAN+rVV10", "program": "dft", "energy_above_hull_meV_per_atom": 18, "magnetic_order": "none"}, "notes_on_the_results": {"notes": ["In r²SCAN+rVV10 the crystal has no gap, or one of under 0.1 eV. Heat that electrons carry, which is most of a good metal's, is left out, and so is their scattering of phonons. In our test, InAs, InSb and black phosphorus, whose calculated gaps are under 0.1 eV, came within 13% of their measured conductivities. Cu, TiC and θ-TaN came within 15% of the lattice's part in published calculations that have that scattering, but W was 4 times as high. Al was about 2 to 3.5 times as high as published even without it. TiN, HfN, TaC and NbC, which were checked for their high values, were 4 to 9 times as high as published lattice parts.", "The conductivity would be 145% higher without four-phonon scattering, and 1% lower in the relaxation-time approximation. The rise without four-phonon scattering is more than those collisions' share suggests, partly since it rests on modes with little other scattering, which are sampled coarsely.", "Our own correction for the longest sound waves, which phono3py's mesh samples poorly, gives 7% of the conductivity.", "Tunnelling isn't calculated again for the mean values without four-phonon scattering, with one isotope of each element and in grains, but is held at 0.08 W/(m K).", "By the fitted force constants, the lowest optical mode at Γ is 22 cm⁻¹, moving the atoms mostly perpendicular to c, with 37% of its kinetic energy on Cd, 35% on Hg and 28% on Se (22% on Se1); and the lowest mode of the waves that double the cell, at M, is 14 cm⁻¹, moving the atoms mostly perpendicular to c, with 83% of its kinetic energy on Hg and 17% on Se (17% on Se2). Under 40 cm⁻¹ the fit can be off by tens of cm⁻¹, and can hide a weak instability.", "At 300 K its phonons are strongly damped. Heat then also shifts their frequencies, which is left out, and can change the value by a third or more.", "A separate calculation of its harmonic spectrum, by frozen waves, found no imaginary mode at its own wavevectors.", "The remaining notes are on the crystal's structure and ground state.", "In r²SCAN+rVV10, a gap as narrow as this crystal's is often half the real one, or less."]}, "run_times": {"this_property": ["Drawing of randomly displaced supercells: 1 s on 4 vCPUs (AMD EPYC).", "r²SCAN+rVV10 single point, 154 runs: from 9 s (16 atoms, 3×3×3 k-mesh) to 74 s (32 atoms, 60 k-points) on 16 vCPUs (AMD EPYC), summing to 71 min.", "phono3py and FourPhonon, phonon Boltzmann transport with three-phonon scattering and randomly sampled four-phonon processes, after a fit of force constants to given forces (4 atoms, 3,971 three-phonon q-points): 5.0 min on 16 vCPUs (AMD EPYC).", "Together these used 20 vCPU-hours."]}}